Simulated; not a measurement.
{"formula": "MoCrRh6", "space_group": "P4/mmm", "property": "magnetocrystalline anisotropy and orbital moments", "method": {"name": "r²SCAN with spin–orbit coupling, in the projected form, by second variation, summed by tetrahedra", "program": "dft", "known_error": "On 20 ferromagnetic metals in our tests, given their measured structures and orders, it had the measured easy direction for 16 and the anisotropy constant within a factor of two for 10, but another order can reverse its sign. r²SCAN has no unique form for spins that can tilt. On 60 random magnets with small cells, in the DFT code but with smearing, older PAW data and coarser k-meshes, the spin–orbit part in its multicollinear form, which we trust less, differed from the projected form's by a median of 21%, and had the other sign for 6. In the projected form, second variation came within 10% of self-consistent runs for 56 of the 58 of those that had both."}, "notes": ["The anisotropy is for 0 K, and includes the dipolar energy. We haven't tested the orbital moments against measurements.", "An element's sites are numbered as they come in the structure.", "The remaining notes are on the crystal's structure and ground state.", "r²SCAN puts the magnetic metals Cr, Fe and Co too low in energy beside many of their compounds, so one that has been made can seem unstable, most of all where that element is among its competing phases.", "r²SCAN can give a metal moments that are too large, or that the real one lacks, and can choose the wrong order."], "caution": "Some of these results are doubtful; see the notes after them.", "values": {"anisotropy_constant_MJ_per_m3": -0.087, "anisotropy_energy_meV_per_magnetic_atom": -0.06, "easy_plane_at_right_angles_to": "c", "direction_is_clear_of_the_k_point_error": false, "spin_magnetisation_T": 0.24, "orbital_moments_μB": {"spins along c": {"Mo": -0.005, "Cr": 0.003, "Rh1": 0.02, "Rh2": 0.017}, "spins along [110]": {"Mo": -0.013, "Cr": -0.001, "Rh1": 0.018, "Rh2": 0.017}}}, "structure": {"cell": {"a": 5.388, "c": 3.811}, "sites": [["Mo", "1a", 0, 0, 0], ["Cr", "1c", 0.5, 0.5, 0], ["Rh", "2f", 0, 0.5, 0], ["Rh", "4k", 0.2488, 0.2488, 0.5]], "relaxed_in": "r²SCAN", "starting_structure": "a calculated one from the Alexandria database"}, "ground_state": {"method": "r²SCAN", "program": "dft", "energy_above_hull_meV_per_atom": 14, "magnetic_order": "ferromagnetic"}, "notes_on_the_results": {"notes": ["Spin–orbit coupling is added to the collinear state by second variation. In r²SCAN the spin moments within atomic spheres are Mo 0.17, Cr 2.88, Rh1 −0.16, Rh2 −0.14 μB.", "The spins come out lying in the plane at right angles to c. Along c they cost 0.060 meV per magnetic atom more, so K = −0.087 MJ/m³, to within about 0.071 from the k-points and how they are summed. K is too near its error, so which direction is easier isn't settled.", "In meV per magnetic atom, the energy along [110] less that along c is made of −0.052 from spin–orbit coupling in second variation with smearing, −0.023 from removing the smearing and +0.016 from the dipolar fields between the atoms (without a sample's shape). Half the change in each element's spin–orbit energy is Mo +0.035, Cr −0.081, Rh −0.013. That splits what two elements cause together equally between them, and would add up to the first part if second order were exact.", "Orbital moments are means over a site's atoms, projected on orthogonalised (Löwdin) atomic orbitals, in second variation, and positive where parallel to the atom's spin.", "The anisotropy field 2|K|/M would be 0.89 T, but no field, magnetic hardness or energy product is given as a value, since K's sign isn't settled.", "The dipolar part is summed over the spin density of the run without spin–orbit coupling. It leaves out each atom's field on itself, taking an atom to be all the points that lie nearest to it. With touching spheres as the atoms, it would be +0.015 meV per magnetic atom, in place of +0.016.", "In its projected form, r²SCAN sees the spin density only along the direction that is being tested, so a tilt of the spins away from that direction has no exchange field.", "The finest k-mesh has 3,456 points. The directions' energies are summed on it by tetrahedra, which have no smearing but converge more slowly with the k-mesh. The density, the spin and orbital moments and the elements' shares have a Gaussian smearing of 0.1 eV. The PAW data and the cutoff, of 528 eV, are the defaults of the DFT code."]}, "run_times": {"this_property": ["r²SCAN single point (8 atoms, 432 k-points, spin-polarised): 21 s on 4 vCPUs (Intel Xeon).", "NumPy and SciPy, dipolar sum over the spin density: 3 s on 4 vCPUs (Intel Xeon).", "r²SCAN single point with force-theorem magnetic anisotropy, continued from the converged state (8 atoms, 432 k-points, 3,456-point k-mesh for the non-self-consistent bands, spin-polarised): 3.0 min on 4 vCPUs (Intel Xeon).", "Together these used 14 vCPU-minutes."]}}